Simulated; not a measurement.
{"formula": "Sr3Mg6Zn5", "space_group": "Pmmn", "property": "orbital make-up of the electronic states", "method": {"name": "r²SCAN, with Löwdin's projections of the states", "program": "our DFT code", "known_error": "In our tests on 61 crystals, our DFT code and VASP agreed within 0.05 eV on a centre and 1 point on a share nine times in ten, but another choice of orbitals often changes a share by 10 to 60% of itself, and typically moves a centre by 0.1 eV, or by 0.3 for an early metal's d and 0.7 for a metal's p."}, "notes": ["Our DFT code projects the states on free atoms' orbitals, made orthogonal by Löwdin's method, and our own script averages over energy, so counts and shares are approximate.", "A shell's centre is the mean energy of the middle 80% of its filled states, over all its element's atoms, and its marks are the means around their 10% and 90% points. Its count includes its share of the bonds, so a formally empty shell has one too.", "In our tests against measurement (in arXiv:1505.05245 and arXiv:2007.11150), r²SCAN put the d states of Zn and Cd 1.6 to 3.2 eV too high.", "Energies are from the Fermi level, and states are counted down to −17 eV. A shell may have gaps between its marks, so its centre is a mean and needn't be a level. Weight in a distant band can pull a mark far out, and the centre too.", "Densities of states are of both spins, and are converged to about 5%, except beside narrow peaks and in dips. Those at the Fermi level are averaged over about 0.1 eV, so beside a steep edge they take in its tail.", "The empty d shell of Sr is projected on for the shares, and not for the counts.", "The d shell of Sr is wide enough to take in part of the neighbours' states, so its weight at the Fermi level can be too high."], "caution": "Some of these results are doubtful; see the notes after them.", "values": {"filled_shells": {"Zn 3d": {"electrons_per_atom": 10.0, "centre_eV": -7.27, "lower_mark_eV": -7.6, "upper_mark_eV": -7.1}}, "states_at_the_fermi_level_per_eV_per_atom": 0.5, "mean_states_per_eV_per_atom_in_ranges_from_the_fermi_level": {"−1.5 to 0 eV": 0.46, "−0.3 to 0 eV": 0.48, "0 to 0.3 eV": 0.47, "0 to 1.5 eV": 0.44}, "shares_at_the_fermi_level_percent": {"Sr 4d": 40, "the rest": 60}, "states_at_the_fermi_level_per_eV_per_atom_of_its_element": {"Sr 4d": 0.91, "Zn 3d": 0.005}}, "structure": {"origin_choice": 2, "cell": {"a": 4.774, "b": 14.454, "c": 9.749}, "sites": [["Sr", "2a", 0.25, 0.25, 0.2256], ["Sr", "4e", 0.25, 0.5433, 0.2614], ["Mg", "2b", 0.25, 0.75, 0.0932], ["Mg", "2b", 0.25, 0.75, 0.4495], ["Mg", "4e", 0.25, 0.1114, 0.5253], ["Mg", "4e", 0.25, 0.5728, 0.9168], ["Zn", "2a", 0.25, 0.25, 0.7355], ["Zn", "4e", 0.25, 0.1298, 0.9328], ["Zn", "4e", 0.25, 0.5917, 0.62]], "relaxed_in": "r²SCAN", "starting_structure": "a calculated one from the Alexandria database"}, "ground_state": {"method": "r²SCAN", "program": "our DFT code", "energy_above_hull_meV_per_atom": 27, "magnetic_order": "none"}, "notes_on_the_results": {"notes": ["Within 1.5 eV of the Fermi level the density of states, per eV and atom and averaged over about 0.1 eV, is highest (0.59) at −0.50 eV. Within 1.5 eV of the Fermi level it is lowest (0.34) at −1.40 eV.", "The rest of the states lies in shells that aren't named, such as most elements' outer s, or in no orbital, as between the atoms. At the Fermi level it is so large that the named shells are a poor description. Most metals' empty p shells aren't projected on, so their neighbours' counts and shares take in part of that weight."]}, "run_times": {"this_property": ["Our DFT code, r²SCAN single point with density of states, 2 runs (28 atoms, 96 k-points, 490-point k-mesh for the density of states): 77 s to 2.7 min each on 16 vCPUs.", "Of these, the runs added for the analysis of the shells (methods run: r²SCAN) used 43 vCPU-minutes.", "Of these, the runs added for the analysis of the Fermi level (methods run: r²SCAN) used 21 vCPU-minutes.", "A calculation may also rest on runs that weren't added for it."]}}